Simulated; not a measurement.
{"formula": "ScFeGe", "space_group": "Pnma", "property": "altermagnetism and spin splitting", "method": {"name": "r²SCAN", "program": "The DFT code and BoltzTraP2 26.3.1", "known_error": "Its classing of a given order agreed with a second analysis for all 137 antiferromagnets in our tests, and r²SCAN overstated the largest splitting by 40% in the one metal that we set against photoemission (Yang et al., arXiv:2405.12575)."}, "notes": ["The remaining notes are on the crystal's structure and ground state.", "r²SCAN puts the magnetic metals Cr, Fe and Co too low in energy beside many of their compounds, so one that has been made can seem unstable, most of all where that element is among its competing phases.", "r²SCAN can give a metal moments that are too large, or that the real one lacks, and can choose the wrong order."], "structure": {"cell": {"a": 6.717, "b": 3.745, "c": 7.774}, "sites": [["Sc", "4c", 0.043, 0.25, 0.1769], ["Fe", "4c", 0.1211, 0.25, 0.5515], ["Ge", "4c", 0.2528, 0.25, 0.8687]], "relaxed_in": "r²SCAN", "starting_structure": "a calculated one from the Open Quantum Materials Database"}, "values": {"is_altermagnet": true, "largest_spin_moment_within_a_sphere_μB": 2.74, "wave_type": "d", "mean_splitting_in_the_top_1_eV_of_filled_states_eV": 0.058, "mean_splitting_in_the_bottom_1_eV_of_empty_states_eV": 0.068, "largest_splitting_in_those_filled_states_eV": 0.322, "largest_spin_polarisation_of_a_current_percent": 25, "is_clearly_below_other_sorts_of_order": null, "best_other_order_less_best_altermagnet_meV_per_magnetic_atom": 10}, "measured": ["Measured on ScFeGe (hexagonal Fe2P-type, P-62m): ordered moment 0.53 μB (single crystal, for Fe, 4 K, single-crystal neutron diffraction).", "Measured on ScFeGe (P-62m): ordered moment 0.53 μB (for Fe, at 4 K, by neutron diffraction, on a single crystal)."], "ground_state": {"method": "r²SCAN", "program": "dft", "energy_above_hull_meV_per_atom": 12, "magnetic_order": "antiferromagnetic"}, "notes_on_the_results": {"notes": ["In the calculated order, spins are parallel out to 3.75 Å, and opposed in all of the Fe–Fe pairs at 4.56 Å and in all at 4.65 Å. The real crystal's pattern can be another.", "It is an altermagnet, of d-wave type. No translation or inversion takes one spin's atoms to the other's, but a twofold screw rotation does. So the two spins' bands are split, with a sign that changes across two surfaces through Γ. Of the orders that were searched, the best that isn't an altermagnet lies 12 meV per Fe higher. That compares the best order of each sort on the structure and k-points of the search's rougher runs, and so leaves out what each gains by relaxing. An order that alternates from cell to cell is no altermagnet. For each of the 7 distinct ways to double the cell, the one that is most like this order was also run, with no atom moved from this order's own relaxed structure. The lowest of those, which alternates across the (001) planes, lies 10 meV per Fe higher. The energy that is given for the best other order counts the lowest of the doubled cells too.", "The splittings leave out spin–orbit coupling, and are between each band and the same band of the other spin at its k-point. A mean splitting is over a mesh of 1,009 k-points that is skewed to keep off the planes where symmetry allows no splitting. The largest splitting found in the top 1 eV of the filled states is 0.32 eV, between −0.99 and −0.67 eV from the Fermi level, at a point near k = (0.28, 0.39, 0.27). Bands are paired in order of energy, which understates a splitting where they cross. By BoltzTraP2, at 300 K and with one relaxation time for both spins, a current is polarised by up to 25%, one way roughly along [3 0 2] and the other way roughly along [3 0 −2]. Here k is in the reciprocal axes of the conventional cell."]}, "run_times": {"this_property": ["r²SCAN single point with band energies (12 atoms, 480 k-points, bands at 504 k-points, spin-polarised): 73 s on 16 vCPUs (Intel Xeon).", "BoltzTraP2, band interpolation and Boltzmann transport for one spin (12 atoms, 8 bands, 280 irreducible k-points): 3 s on 16 vCPUs (AMD EPYC).", "r²SCAN single point, 8 runs (spin-polarised): from 27 s (12 atoms, 288 k-points) to 68 s (24 atoms, 144 k-points) on 16 vCPUs (Intel Xeon), summing to 6.0 min.", "Together these used 1.9 vCPU-hours."]}}